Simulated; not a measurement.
{"formula": "LaNiRhSnP", "space_group": "P4/nmm", "property": "electric field gradients and quadrupole couplings", "method": {"name": "r²SCAN", "program": "our DFT code", "known_error": "In our tests on 74 crystals, 83 quadrupole couplings of various elements lay typically 10% from the measured ones, and within 25% four times in five, though small ones can be far off."}, "notes": ["The gradients are for atoms at rest. Vzz is the tensor's principal value of largest size. A coupling is the size of eQVzz/h, for the isotope's tabulated quadrupole moment Q (Stone, IAEA, INDC(NDS)-0833, 2021).", "Spin–orbit coupling is left out, which can move the gradients at and beside Sn. In our tests it moved some heavy elements' by next to nothing, and Bi's in Bi₂Se₃ by over half.", "The gradient at Ni is less sure than the known error says. In our repeats of gradients over 0.3 × 10²¹ V/m² that passed our other checks, our DFT code's and VASP's sizes differed by over a quarter at 17 of 48 sites of Ni and 12 of 44 of Ir, against 4% of all others."], "caution": "Some of these results are doubtful; see the notes after them.", "structure": {"origin_choice": 2, "cell": {"a": 4.234, "c": 10.281}, "sites": [["La", "2c", 0.25, 0.25, 0.2163], ["Ni", "2a", 0.75, 0.25, 0], ["Rh", "2c", 0.25, 0.25, 0.662], ["Sn", "2b", 0.75, 0.25, 0.5], ["P", "2c", 0.25, 0.25, 0.8902]], "relaxed_in": "r²SCAN", "starting_structure": "a calculated one from the Open Quantum Materials Database"}, "values": {"sites": {"La": {"Vzz_1e21_V_per_m2": 8.26, "asymmetry": 0.0, "Vzz_axis": "along c (towards a neighbouring P)", "isotope": "139La", "quadrupole_coupling_size_MHz": 41.1, "highest_NQR_line_MHz": 8.81}, "Ni": {"Vzz_1e21_V_per_m2": 1.21, "asymmetry": 0.0, "isotope": "61Ni", "quadrupole_coupling_size_MHz": 4.76, "highest_NQR_line_MHz": 2.38}, "Rh": {"Vzz_1e21_V_per_m2": -4.36, "asymmetry": 0.0}, "Sn": {"Vzz_1e21_V_per_m2": -11.3, "asymmetry": 0.0}, "P": {"Vzz_1e21_V_per_m2": -0.08, "asymmetry": 0.0}}}, "ground_state": {"method": "r²SCAN", "program": "our DFT code", "energy_above_hull_meV_per_atom": 45, "magnetic_order": "none"}, "notes_on_the_results": {"notes": ["At Ni, Rh, Sn and P, a coarser mesh of k-points may change the gradient by up to a quarter, or by 0.04 × 10²¹ V/m² where it is small."]}, "run_times": {"this_property": ["Our DFT code, r²SCAN single point with electric field gradients (10 atoms, 2,250 k-points): 27 s on 16 vCPUs (AMD EPYC).", "Our DFT code, r²SCAN single point with electric field gradients (10 atoms, 968 k-points): 52 s on 4 vCPUs (Intel Xeon).", "Together these used 11 vCPU-minutes."]}}